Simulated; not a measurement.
{"property": "core-level binding energies and their shifts (XPS)", "surface": "amorphous Al₂O₃ with 7.2 F per nm²", "species": "N2H4 (hydrazine), adsorbed whole. 1 of its N is bonded to 1 Al of the surface.", "structure_from": "r²SCAN+rVV10 in our DFT code relaxed it, after a search with a learned potential. It's the lowest structure found in which the adsorbate stays whole, and its reactions, which may lead lower, weren't searched for. In that functional it lies at -1.89 eV from the clean slab and the free adsorbate.", "slab": "The slab was cut from a glass that the learned potential PET-MAD-S 1.6 quenched from the melt, and that r²SCAN+rVV10 relaxed to zero stress. Its lower part is held, and carries three split water molecules. That potential placed the water, and annealed the slab, and r²SCAN+rVV10 then chose among several forms. The top's F atoms took the places of the hydroxyls from four split water molecules. Here its cell has 36 Al, 53 O, 8 F, 10 H and 2 N in all, on 1.11 nm², which makes 0.90 of the added species per nm². This is one patch of 1.1 nm² of one glass, whose sites differ from each other and from other patches'. The clean face is metastable, as a rearranged form of a slab of 103 atoms lies about 1.2 eV lower in r²SCAN+rVV10.", "definition": "A binding energy is the energy that takes one electron out of that atom's core shell, with the other electrons relaxed and the nuclei held, as in the main line of an X-ray photoelectron spectrum (XPS). It counts from the clean face's vacuum level, with the substrate's own lines held where they are on the clean face, as spectra are aligned in practice. A measured spectrum counts from the sample's Fermi level, and so lies several eV lower, so it's the distances between the lines here, the substrate's included, that compare with one. A shift is this line less the other, so that a positive one is a higher binding energy. Its initial-state part is the change in the depth of the shell's Kohn–Sham level without a hole, and its final-state part is the rest, which is negative where the hole is better screened. Satellites, multiplets and vibrations are left out.", "method": "Plane-wave PAW DFT in VASP 6.6.1, in r²SCAN, HSE06 and PBEsol, all on that one structure, with a cutoff of 450 eV, real-space projectors, Gaussian smearing of 0.05 eV, the Γ point, and the Coulomb kernel cut off across the vacuum. The PAW files are Al_GW, O, F, H and N_GW. Each energy is the difference of two self-consistent total energies, with and without the hole (ΔSCF). The hole is spherical and has no spin, and the rest of the core is frozen. The runs have no spin. The electron leaves the slab. Our own classical correction turns the thin slab, with a hole in every cell, into a thick solid with one hole. It treats the hole as a charge in a layered dielectric (after Komsa and Pasquarello, Phys. Rev. Lett. 110, 095505, 2013), whose permittivity is the slab's own answer to a field in r²SCAN. With a hole the bands' fillings are held, with few or no empty bands, so VASP's warnings of too few bands and of their order are expected. The energy is minimised until a step gains under 3 meV, or for at most 16 steps (twice, if those still gain over 30), in PBEsol from the ground state's orbitals, and then in each other functional from the last one's. That aims at the state which grows out of the ground state, though where the hole pulls an empty level down, electrons can drift into it. Charges are Bader's, from critic2, and count the hole's own. They're only a rough guide to a shift, since a hole makes its atom's basin swell, and the border between two atoms of one element moves easily. So a species' gain of Bader electrons overstates what the hole draws from the slab, most of all where its atom is bonded to the surface. A bond here is a distance within about 0.4 Å of the sum of two covalent radii.", "scale": "The calculation gives only differences, so each functional is made to match one measured line of each element, which no shift depends on: N 1s at 405.52 eV in NH3 gas (as given by Jana and Herbert, 2023); Al 2p3/2 at 72.7 eV from the Fermi level in aluminium (as given by Preobrajenski et al., 2021), with HSE06 made to match r²SCAN on AlCl3 gas instead; O 1s at 539.9 eV in H2O gas (as given by Ozaki et al., 2016). ", "known_errors": "Our lab check was on OH, water and small molecules on oxides, half of them on TiO₂. r²SCAN missed 14 measured shifts between two lines of one element in one sample by 0.30 eV on average, or 11% of their mean size (HSE06 by 0.31 eV and PBEsol by 0.29 eV), and by 1.1 at most, and had the right sign in 14 of the 14 of 0.2 eV or more. It missed 4 distances between lines of unlike elements by 0.34 eV on average, or 0.16% (HSE06 by 0.26 eV and PBEsol by 0.53 eV), and by 0.5 at most. That met our own marks. It had no case like this one, with such a species on this sort of substrate, so these values' errors may be larger. The scale of Al is set in a metallic crystal, and carries over to other materials less well. On such scales r²SCAN's binding energies of gases were off from measurements by -0.1 to +0.1 eV for Sn, -1.2 to -0.3 eV for Ti, -1.1 to -0.3 eV for Cr, +0.3 to +0.4 eV for Fe and +0.2 to +0.9 eV for Co (at most 0.3%), and no other element was tested. A distance between such a line and another element's has that error too, and shifts between like compounds should be surer. On the molecules by which we chose the PAW files, r²SCAN's shifts differed on average from those of all-electron PySCF, whose whole core relaxes, by 0.04 eV for N (1%; 8 molecules; 0.02 eV in the final-state part alone), 0.15 eV for Al (6%; 6 molecules; 0.09 eV in the final-state part alone) and 0.03 eV for O (2%; 8 molecules; 0.05 eV in the final-state part alone). In tests on a few insulators and semiconductors, a line moved by 0.03 eV on average and 0.16 at most with the holes twice as far apart, at the same coverage (21 holes, in PBEsol); by 0.03 eV on average and 0.10 at most with a thicker slab (9 holes, in PBEsol); by 0.01 eV on average and 0.08 at most with a finer k-mesh (15 holes, in PBEsol); by 0.03 eV on average and 0.13 at most with a cutoff of 600 eV and exact projectors (9 holes, in r²SCAN). Between our thin slabs of one compound, the distance of the substrate's own lines from each other varies by up to about 0.4 eV (0.7 in SrTiO₃). No shift of a surface species from a free molecule was checked against measurements, and such a one also has the error of the face's vacuum level. The lines are for this coverage, and include the field of the species in the other cells. In three PBEsol tests outside metals, a quarter of the coverage moved a line by 0.14 to 0.37 eV, or 14 to 27% of the species' change to the vacuum level. A line also depends on its structure: bonds 0.02 Å shorter moved one molecule's Hf 4f by 0.22 eV.", "substrate": {"about": "Its own lines are of a hole on one atom near the clean slab's middle, which is only 5 Å under its outermost atoms, moved by their initial-state shifts to the mean of that element's atoms there.", "binding_energy_eV": {"Al 2p3/2": {"r²SCAN": 81.18, "HSE06": 81.2, "PBEsol": 80.92}, "O 1s": {"r²SCAN": 537.72, "HSE06": 537.72, "PBEsol": 537.74}}, "standard_deviation_of_those_atoms'_levels_in_r²SCAN_eV": {"Al": 0.41, "O": 0.36}, "electronic_permittivity_in_the_slab's_middle_in_r²SCAN": 2.7, "change_of_the_vacuum_level_from_the_clean_face's_in_r²SCAN_eV": -1.1}, "lines": [{"line": "N 1s", "atom": "N1", "which_is": "N in N2H4, bonded to 2 H and N, and to Al of the surface", "atoms_like_it_with_itself": 1, "bond_lengths_ang": {"H": [1.02, 1.02], "N": [1.45], "surface Al": [2.02]}, "height_over_the_clean_face's_outermost_heavy_atom_ang": 0.2, "binding_energy_eV": {"r²SCAN": 408.32, "HSE06": 408.41, "PBEsol": 408.29}, "shifts": [{"from": "free N2H4's N bonded to 2 H and N", "eV": {"r²SCAN": 2.37, "HSE06": 2.41, "PBEsol": 2.29}, "initial-state_part_in_r²SCAN_eV": 3.52, "final-state_part_in_r²SCAN_eV": -1.15}], "in_r²SCAN": {"bader_charge_without_and_with_the_hole_e": [-0.95, -1.01], "species'_gain_of_bader_electrons_with_the_hole": 0.11, "correction_for_the_hole's_images_already_included_eV": 3.03}}, {"line": "N 1s", "atom": "N2", "which_is": "N in N2H4, bonded to 2 H and N", "atoms_like_it_with_itself": 1, "bond_lengths_ang": {"H": [1.01, 1.02], "N": [1.45]}, "height_over_the_clean_face's_outermost_heavy_atom_ang": 0.7, "binding_energy_eV": {"r²SCAN": 407.22, "HSE06": 407.29, "PBEsol": 407.15}, "shifts": [{"from": "free N2H4's N bonded to 2 H and N", "eV": {"r²SCAN": 1.26, "HSE06": 1.3, "PBEsol": 1.15}, "initial-state_part_in_r²SCAN_eV": 2.2, "final-state_part_in_r²SCAN_eV": -0.94}], "in_r²SCAN": {"bader_charge_without_and_with_the_hole_e": [-0.77], "species'_gain_of_bader_electrons_with_the_hole": 0.09, "correction_for_the_hole's_images_already_included_eV": 3.08}}, {"line": "Al 2p3/2", "atom": "Al3", "which_is": "surface Al bonded to F and 4 O, and to N of the species", "atoms_like_it_with_itself": 1, "bond_lengths_ang": {"F": [1.84], "O": [1.84, 1.89, 1.92, 2.1], "species N": [2.02]}, "height_over_the_clean_face's_outermost_heavy_atom_ang": -1.7, "binding_energy_eV": {"r²SCAN": 81.69, "HSE06": 81.68, "PBEsol": 81.38}, "shifts": [{"from": "the substrate's own line", "eV": {"r²SCAN": 0.51, "HSE06": 0.48, "PBEsol": 0.45}, "initial-state_part_in_r²SCAN_eV": 0.38, "final-state_part_in_r²SCAN_eV": 0.13}], "in_r²SCAN": {"bader_charge_without_and_with_the_hole_e": [2.51, 2.95], "correction_for_the_hole's_images_already_included_eV": 2.72}}], "agreement_of_the_functionals": {"shifts_whose_sign_they_agree_on": 3, "shifts_whose_sign_they_disagree_on": 0, "their_mean_span": "0.11 eV, or 8% of the shifts' mean size"}, "clean_face's_top_atoms'_binding_energies_in_r²SCAN_eV": ["Al bonded to 2 F and 2 O, 1.0 Å deep: 81.18", "Al bonded to 2 F and 2 O, 2.4 Å deep: 81.94", "Al bonded to 2 F and 3 O, 1.5 Å deep: 81.08", "Al bonded to F and 4 O, 2.0 Å deep: 82.10", "Al bonded to 4 O and 2 F, 2.7 Å deep: 81.97", "Al bonded to 4 O, 2.9 Å deep: 80.53", "Al bonded to 4 O, 2.7 Å deep: 81.53"], "structure": {"about": "In Å, with z along the outward normal. The atoms with lines are numbered, and the rest of the species and the slab's nearest atoms follow.", "cell_ang": [[10.363, 0.0, 0.0], [-0.074, 10.699, 0.0], [0.0, 0.0, 23.0]], "atoms": ["N1 0.00 0.00 0.00", "N2 -0.60 1.25 0.43", "Al3 0.40 -0.08 -1.98", "H 0.88 -0.19 0.49", "H -0.65 -0.75 0.24", "H -0.13 2.00 -0.07", "H -0.41 1.38 1.41", "F 1.78 1.03 -1.50", "O -1.10 -1.08 -2.35", "O 1.46 -1.64 -1.94", "O -0.76 1.34 -2.55", "O 1.36 0.18 -3.82", "F 0.88 4.15 -0.57", "Al -2.11 0.24 -2.98", "Al 2.28 -1.45 -3.63", "Al 2.71 1.23 -3.01", "Al -0.64 -2.56 -3.16", "Al -0.20 2.76 -3.41", "O 0.78 -2.49 -4.23", "O 3.66 -0.30 -2.88", "O 1.58 2.79 -3.42", "O -0.67 4.27 -2.69", "Al 2.15 -3.12 -1.22"]}, "run_times": ["the ground state of a slab in VASP, in PBEsol and then r²SCAN and then HSE06, with its answer to a field (109 atoms): 1,065 s on 16 vCPUs (Intel Xeon).", "a core hole of a slab in VASP, in PBEsol and then r²SCAN and then HSE06, 3 runs (109 atoms): 294 to 429 s each on 16 vCPUs (AMD EPYC)."]}